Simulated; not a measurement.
{"formula": "GaAlSb2", "space_group": "P-4m2", "property": "a dopant's or impurity's charge states, levels and formation energy", "of": {"defect": "Br on Sb's site"}, "series": ["Guests on Sb's site in GaAlSb2 (P-4m2)", "Br on Sb's site in different crystals"], "results": {"r²SCAN+rVV10": {"method": {"name": "r²SCAN+rVV10 supercell at one k-point, searched from several starting structures in PBEsol, corrected for its size, and set against HSE06's band edges, with the energies of the states that are stable or nearly so from a larger supercell of 96 atoms at four k-points", "program": "VASP 6.6.1 for the supercells and the alignment of the band edges, and our DFT code for the host's permittivities, gap in HSE06 and competing phases, with our own scripts for the search, the relaxations and the size correction", "known_error": "As it's run here, against 16 measured levels of s and p elements on a site (12 in Si or Ge), this method was 0.09 eV off on average, or 7% of the gap (34% at worst), where guessing mid-gap is 31% off. That passed our mark. It gave no value for 2 more. The tests of the method as it's run here weren't blind: the calculation, and our rules for which values count, were refined after results on those cases had been seen, though nothing was fitted to them. Formation energies were checked only for 8 interstitial 3d metals in Si, and were 0.43 eV (16%) from measured ones on average, and mostly too low.", "formation_energies": "They are VASP's, all lowered by 0.03 eV, which is our DFT code's difference from it on single points at a charge of +2, each with its own elements. That is because VASP's PAW files here are lighter."}, "values": {"host_band_gap_in_HSE06_eV": 1.09, "stable_charges": [2, 1, 0], "transition_levels": [{"charges": "+2/+1", "above_valence_band_eV": 0.78, "below_conduction_band_eV": 0.31}, {"charges": "+1/0", "below_conduction_band_eV": 0.25}], "formation_energy_with_fermi_level_at_valence_band_top_eV": {"+2": 0.99, "+1": 1.77, "0": 2.61, "-1": 3.72, "-2": 5.25}, "formation_energy_with_fermi_level_in_mid_gap_eV": 2.08, "growth_for_these_energies": {"favours_the_defect": "most", "chemical_potentials_from_elements_at_0_K_eV": {"Br": -1.64, "Sb": -0.41}, "in_equilibrium_with": ["elemental Ga", "solid GaSb from the Materials Project", "solid AlSb from the Materials Project", "solid AlBr₃ (structure by analogy)"]}, "unpaired_electrons": {"+2": 0, "+1": 1, "0": 0}, "further_charges_may_be_stable": true}, "bader_charges": {"method": "Bader's partition of r²SCAN+rVV10's density in our DFT code, on VASP's structures and spins, in units of e. They are usually much smaller than formal charges.", "by_the_cell's_charge": {"+2": {"guest": -0.82, "atom_that_it_replaces": -1.12, "nearest_neighbours": [{"element": "Ga", "count": 1, "mean_charge": 0.45, "in_the_perfect_crystal": 0.4}, {"element": "Al", "count": 2, "mean_charge": 1.88, "in_the_perfect_crystal": 1.84}]}, "+1": {"atom_that_it_replaces": -1.12, "nearest_neighbours": [{"element": "Ga", "count": 1, "mean_charge": 0.43, "in_the_perfect_crystal": 0.4}, {"element": "Al", "count": 2, "mean_charge": 1.89, "in_the_perfect_crystal": 1.84}]}, "0": {"guest": -0.89, "atom_that_it_replaces": -1.12, "nearest_neighbours": [{"element": "Al", "count": 2, "mean_charge": 1.9, "in_the_perfect_crystal": 1.84}]}}}, "second_code": {"method": "Our DFT code repeated the stable states in r²SCAN+rVV10 as single points on VASP's structures and spins, with its own PAW files and its own energies of the elements. It then searched each for a lower electronic state, with the spin free and the atoms held. The structures, the band edges, any change in a larger supercell and any hydrogen-like estimate are taken from the first calculation, so those aren't checked.", "levels_above_valence_band": {"(+2/+1)": {"VASP_eV": 0.78, "dft_eV": 0.8, "difference_as_percent_of_the_gap": 1.8}, "(+1/0)": {"dft_eV": 0.88, "difference_as_percent_of_the_gap": 3.3}}, "formation_energy_from_the_elements_in_mid_gap": {"VASP_eV": 0.89, "dft_eV": 0.86, "difference_as_percent": -3.5}, "search_by_charge": {"+2": "It found no state more than 0.05 eV lower.", "+1": "It found no state more than 0.05 eV lower.", "0": "It found no state more than 0.05 eV lower."}}, "g0w0": {"method": "Our DFT code ran G₀W₀ from r²SCAN, without spin–orbit coupling, on the host's own cell, with a k-mesh of 5×5×3, and on the defect's closed shells, with the supercell's 48 sites and one k-point. A closed shell's quasiparticle gives the level with the atoms held, and our own code corrects that for the cell's size, taking its charge as a point. VASP's energy of the relaxation that follows is added where an electron leaves, and subtracted where one arrives. A level that takes several electrons at once is the mean of its steps. These levels weren't converged in the cell's size or checked against measurements, and a d or f level can depend strongly on the functional from which G₀W₀ starts.", "host's_gap_eV": 1.2, "levels": {"(+2/+1)": {"r²SCAN+rVV10's_level_as_percent_of_HSE06's_gap": 71, "G₀W₀'s_level_above_its_valence_band_eV": 0.88, "as_percent_of_its_gap": 73, "steps": [{"from_charge": 2, "to_charge": 1, "G₀W₀'s_level_with_the_atoms_held_eV": 1.03, "r²SCAN+rVV10's_relaxation_energy_eV": 0.17, "change_in_a_larger_supercell_eV": 0.02}]}}}}, "HSE06": {"method": {"name": "HSE06 supercell at one k-point, with the atoms relaxed from where r²SCAN+rVV10 left them after a search in PBEsol, and corrected for its size, with r²SCAN+rVV10's changes of energy in a larger supercell of 96 atoms at four k-points", "program": "Our DFT code, after the semilocal runs in VASP 6.6.1, with our own scripts for the search, the relaxations and the size correction", "known_error": "As it's run here, against 18 measured levels of s and p elements on a site (13 in Si or Ge), this method was 0.08 eV off on average, or 9% of the gap (36% at worst), and mostly too high, where guessing mid-gap is 32% off. That passed our mark. The tests of the method as it's run here weren't blind: the calculation, and our rules for which values count, were refined after results on those cases had been seen, though nothing was fitted to them."}, "values": {"host_band_gap_eV": 1.09, "stable_charges": [2, 1, 0], "transition_levels": [{"charges": "+2/+1", "above_valence_band_eV": 0.83, "below_conduction_band_eV": 0.26}, {"charges": "+1/0", "above_valence_band_eV": 0.83, "below_conduction_band_eV": 0.26}], "capture_of_a_carrier": {"check_of_the_relaxation_energy": {"method": "r²SCAN+rVV10 in VASP, on its own structures, corrected for each cell's size", "in_the_first_supercell_at_one_k_point_eV": 0.33, "in_96_atoms_with_four_k_points_eV": 0.39}, "charge_before": 1, "captures": "hole", "zero_phonon_line_eV": 0.83, "relaxation_energy_eV": 0.39, "mean_phonon_energy_meV": 17, "huang_rhys_factor": 23.1, "classical_barrier_to_nonradiative_capture_eV": 0.13, "emission_peak_if_radiative_eV": 0.44, "emission_width_at_300_K_eV": 0.34}, "further_charges_may_be_stable": true}}, "DD-RSH-CAM": {"method": {"name": "DD-RSH-CAM supercell at one k-point, with the atoms relaxed from where r²SCAN+rVV10 left them after a search in PBEsol, and corrected for its size, with r²SCAN+rVV10's changes of energy in a larger supercell of 96 atoms at four k-points", "program": "Our DFT code, after the semilocal runs in VASP 6.6.1, with our own scripts for the search, the relaxations and the size correction", "known_error": "As it's run here, against 16 measured levels of s and p elements on a site (13 in Si or Ge), this method was 0.10 eV off on average, or 10% of the gap (42% at worst), and mostly too high, where guessing mid-gap is 31% off. That passed our mark. It gave no value for 2 more. The tests of the method as it's run here weren't blind: the calculation, and our rules for which values count, were refined after results on those cases had been seen, though nothing was fitted to them."}, "values": {"host_band_gap_eV": 1.16, "stable_charges": [2, 0], "further_charges_may_be_stable": true, "transition_levels": [{"charges": "+2/0", "above_valence_band_eV": 0.76, "below_conduction_band_eV": 0.4}]}}}, "formation_energy_from_the_elements_in_mid_gap": {"about": "The guest comes from its element at 0 K, and any atom that it replaces returns to its own, so no compound limits their chemical potentials. The Fermi level is in the middle of HSE06's gap, and each method has its own lowest charge there. The elements have r²SCAN's structures and magnetic orders in each method, but for weak moments and moves worth under 0.05 eV, and any change that r²SCAN found in a larger supercell is added in each. Unless it's noted otherwise, the r²SCAN and rev-vdW-DF2 values are VASP's, shifted by our DFT code's difference from it on single points in r²SCAN. The HSE06 value comes from the same code and supercells as its levels, with no dispersion forces. The rev-vdW-DF2 value comes from single points in VASP on r²SCAN's structures and spins, at each charge within 0.5 eV of the lowest in r²SCAN. HSE06's and rev-vdW-DF2's formation energies haven't been checked against measurements.", "r²SCAN+rVV10": {"program": "VASP, shifted towards our DFT code", "charge": 2, "energy_eV": 0.86}, "HSE06": {"program": "our DFT code", "charge": 2, "energy_eV": 0.94, "by_charge_with_fermi_level_at_valence_band_top_eV": {"+2": -0.15, "+1": 0.68, "0": 1.51}}, "rev-vdW-DF2": {"program": "VASP, shifted towards our DFT code", "charge": 2, "energy_eV": 0.72}, "agreement": {"on_the_sign": "they agree", "spread_eV": 0.22, "spread_as_percent_of_the_mean_size": 26}}, "explaining_quantities": {"about": "These are for the first supercell, and the charges that came out stable, except those whose energy is only an estimate. Each functional relaxes from the last one's structure, and stops once it's predicted to gain under 8 meV more (16 in r²SCAN, after its first step), so distances may be a few hundredths of an Å off its own minimum, or still the last one's. One k-point can split bonds that should be equal, by as much as 6% for a soft centre in a narrow gap, and so a splitting of that size doesn't show a real distortion. A guest's move off its site may be false too. Orbitals are Kohn–Sham ones at the supercell's one k-point, which misses the band edges, and count from that functional's own valence-band top with no correction for the cell's charge, so they aren't transition levels. The nearest atoms needn't all be bonded.", "host_band_edges_on_r²SCAN+rVV10's_structure_with_the_mean_potentials_aligned": {"r²SCAN+rVV10": {"valence_band_top_eV": 0.0, "conduction_band_bottom_eV": 0.73}, "HSE06": {"valence_band_top_eV": -0.23, "conduction_band_bottom_eV": 0.86}}, "host_static_permittivity_in_r²SCAN_principal_values": [13.6, 13.6, 13.6], "r²SCAN+rVV10": {"moments_and_shares": "within VASP's atomic spheres", "nearest_atoms_of_the_replaced_atom_Å": {"Ga": [2.65, 2.65], "Al": [2.66, 2.66]}, "by_charge": {"+2": {"no_atom_moved_in_this_functional": true, "nearest_atoms_Å": {"Al": [2.61, 2.62], "Ga": [3.18, 3.22]}, "guest_off_its_site_Å": 0.21, "largest_move_of_a_host_atom_Å": 0.44, "the_cell's_moment_μB": 0, "highest_filled_orbital": {"eV": -0.33, "percent_on_the_guest": 1}, "lowest_empty_orbital": {"eV": 1.0, "percent_on_the_guest": 6}}, "+1": {"nearest_atoms_Å": {"Al": [2.58, 2.58], "Ga": [3.07, 3.21]}, "guest_off_its_site_Å": 0.5, "largest_move_of_a_host_atom_Å": 0.4, "the_cell's_moment_μB": 1, "moment_on_the_guest_μB": 0.03, "highest_filled_orbital": {"eV": 0.58, "percent_on_the_guest": 8}, "lowest_empty_orbital": {"eV": 1.11, "percent_on_the_guest": 6}}, "0": {"nearest_atoms_Å": {"Al": [2.5, 2.5], "Ga": [3.18, 3.27]}, "guest_off_its_site_Å": 1.08, "largest_move_of_a_host_atom_Å": 0.83, "the_cell's_moment_μB": 0, "highest_filled_orbital": {"eV": -0.24, "percent_on_the_guest": 2}, "lowest_empty_orbital": {"eV": 1.02, "percent_on_the_guest": 1}}}}, "HSE06": {"moments_and_shares": "Hirshfeld's and Voronoi's, in our DFT code", "nearest_atoms_of_the_replaced_atom_Å": {"Ga": [2.65, 2.65], "Al": [2.66, 2.66]}, "by_charge": {"+2": {"nearest_atoms_Å": {"Al": [2.61, 2.62], "Ga": [3.21, 3.25]}, "guest_off_its_site_Å": 0.23, "largest_move_of_a_host_atom_Å": 0.46, "the_cell's_moment_μB": 0, "highest_filled_orbital": {"eV": -0.37, "percent_on_the_guest": 1}, "lowest_empty_orbital": {"eV": 1.39, "percent_on_the_guest": 7}}, "+1": {"nearest_atoms_Å": {"Al": [2.58, 2.58], "Ga": [3.09, 3.22]}, "guest_off_its_site_Å": 0.53, "largest_move_of_a_host_atom_Å": 0.41, "the_cell's_moment_μB": 1, "moment_on_the_guest_μB": 0.07, "highest_filled_orbital": {"eV": 0.67, "percent_on_the_guest": 7}, "lowest_empty_orbital": {"eV": 1.47, "percent_on_the_guest": 6}}, "0": {"nearest_atoms_Å": {"Al": [2.5, 2.5], "Ga": [3.21, 3.28]}, "guest_off_its_site_Å": 1.09, "the_cell's_moment_μB": 0, "highest_filled_orbital": {"eV": -0.27, "percent_on_the_guest": 2}, "lowest_empty_orbital": {"eV": 1.38, "percent_on_the_guest": 2}}}}, "DD-RSH-CAM": {"moments_and_shares": "Hirshfeld's and Voronoi's, in our DFT code", "nearest_atoms_of_the_replaced_atom_Å": {"Al": [2.65, 2.65], "Ga": [2.66, 2.66]}, "by_charge": {"+2": {"no_atom_moved_in_this_functional": true, "nearest_atoms_Å": {"Al": [2.6, 2.61], "Ga": [3.19, 3.23]}, "guest_off_its_site_Å": 0.21, "largest_move_of_a_host_atom_Å": 0.44, "the_cell's_moment_μB": 0, "highest_filled_orbital": {"eV": -0.35, "percent_on_the_guest": 1}, "lowest_empty_orbital": {"eV": 1.38, "percent_on_the_guest": 7}}, "0": {"nearest_atoms_Å": {"Al": [2.49, 2.49], "Ga": [3.2, 3.28]}, "guest_off_its_site_Å": 1.08, "the_cell's_moment_μB": 0, "highest_filled_orbital": {"eV": -0.26, "percent_on_the_guest": 1}, "lowest_empty_orbital": {"eV": 1.43, "percent_on_the_guest": 2}}}}}, "structure": {"host": {"relaxed_in": "r²SCAN+rVV10", "relaxed_by": "our DFT code", "cell": {"a": 4.338, "c": 6.129}, "sites": [["Ga", "1a", 0, 0, 0], ["Al", "1c", 0.5, 0.5, 0.5], ["Sb", "2g", 0, 0.5, 0.2487]], "starting_structure": "an ordered model of a disordered alloy, made by putting other elements into a structure from the Materials Project or the Crystallography Open Database and relaxing it with the learned potential PET-OMat"}, "defect_in_r²SCAN+rVV10": {"supercell_vectors_Å": [[-4.338, -8.677, -6.129], [4.338, -8.677, 6.129], [-8.677, 4.338, 6.129]], "the_16_nearest_atoms_from_the_guest_by_charge_Å": {"+2": [["Al", 2.19, -0.01, 1.42], ["Al", -2.2, 0.0, 1.42], ["Ga", 0.01, 2.51, -1.96], ["Ga", 0.0, -2.54, -1.98], ["Sb", 2.14, 2.19, 2.88], ["Sb", 2.13, -2.2, 2.88], ["Sb", -2.14, 2.18, 2.89], ["Sb", -2.14, -2.19, 2.88], ["Sb", -4.27, 0.0, -0.24], ["Sb", 4.27, -0.01, -0.24], ["Sb", 0.0, 4.39, -0.16], ["Sb", -0.03, -4.41, -0.16], ["Sb", 2.23, 2.15, -3.28], ["Sb", -2.22, 2.15, -3.28], ["Sb", -2.24, -2.16, -3.28], ["Sb", 2.22, -2.16, -3.29]], "+1": [["Al", -2.22, -0.25, 1.29], ["Al", 2.22, -0.27, 1.29], ["Ga", -0.01, 2.2, -2.15], ["Ga", 0.02, -2.53, -1.97], ["Sb", 2.17, 1.92, 2.74], ["Sb", -2.16, 1.93, 2.76], ["Sb", 0.01, 4.07, -0.36], ["Sb", -2.14, -2.48, 2.69], ["Sb", 2.14, -2.51, 2.69], ["Sb", -4.24, -0.31, -0.43], ["Sb", 4.27, -0.3, -0.4], ["Sb", 2.22, 1.84, -3.46], ["Sb", -2.22, 1.84, -3.49], ["Ga", 0.01, 1.88, 4.27], ["Sb", -0.01, -4.65, -0.41], ["Al", 2.22, 4.02, 1.12]], "0": [["Al", -2.35, -0.05, 0.84], ["Al", 2.35, -0.03, 0.86], ["Ga", 0.0, 1.32, -2.9], ["Ga", -0.03, -1.51, -2.9], ["Sb", 2.2, 2.24, 2.14], ["Sb", -2.22, 2.2, 2.16], ["Sb", 2.23, -2.32, 2.11], ["Sb", -2.21, -2.31, 2.15], ["Sb", 0.06, 3.86, -1.2], ["Sb", 0.0, -3.97, -1.18], ["Ga", -0.01, 2.13, 3.62], ["Ga", 0.03, -2.22, 3.58], ["Sb", 4.22, -0.03, -1.03], ["Sb", -4.21, -0.07, -1.09], ["Al", -2.03, 4.23, 0.43], ["Al", 2.19, 4.21, 0.36]]}}}, "notes": {"on all the methods": ["Charges from +2 to −3 were calculated, in a supercell of 48 atoms whose images lie 11.5 Å apart. There, at one mean-value k-point, away from Γ, VASP relaxed 74 defect structures with PBEsol, and then, with r²SCAN+rVV10, the best at each charge that the defect held. A relaxation stops, often at its first step in the second functional, once it is predicted to gain under 4 meV more in the first or 8 meV in the second (16 after its first step), and that gain is counted. One that runs out of steps may have up to 50 meV left. The size correction (after Kumagai and Oba) uses a static permittivity of 13.6. Of the structures in PBEsol, 32 began from random distortions, at charges of +2, +1, 0 and −1. Where PBEsol left other forms near the best there, the lowest few were relaxed in r²SCAN+rVV10 too. Last, eight in PBEsol began from the best structure of a nearby charge. That stage found no clearly lower state that is counted. Since the first supercell's size can decide between close structures, two more of them, at a charge of 0, were relaxed in r²SCAN+rVV10 in a larger one too. No clearly lower state came of that.", "The search was cut short on the side of more negative charges, so one that isn't counted may be stable near the conduction band.", "Only the nearest neighbours are listed, so longer bonds may be left out.", "Every value leaves out spin–orbit coupling, which in r²SCAN+rVV10 narrows the host's gap by 0.21 eV (28%).", "The host was relaxed with its symmetry kept. On a coarser k-mesh that both codes took, VASP's gap with the supercell's PAW files differs from our DFT code's in HSE06 by +0.032 eV (+2.9%), and in DD-RSH-CAM by +0.132 eV (+11.2%). The conduction-band bottom is set by our DFT code's gap, so depths below it from VASP's cells would change by as much against VASP's own.", "DD-RSH-CAM's share of exact exchange comes from the electronic permittivity in r²SCAN, and wasn't made self-consistent. Fitted to the screening in the random-phase approximation on r²SCAN's bands, its inverse range is 1.15 Å⁻¹.", "The search can still miss a lower structure. In 91 settled defects of a random sample, twelve further random starting structures at each charge that they held lowered the least energy at some Fermi level by over 0.1 eV in 11, in r²SCAN's first supercell. The median of those falls was 0.4 eV (17% of the gap), and the largest 1.9 eV. Counting unstable charges too, 27 of 424 states fell by over 0.1 eV. This record's values include no such further random structures.", "To scale any error here, 0.1 eV is 9.1% of this crystal's gap in HSE06. The tests and other runs of ours that the methods' notes cite mostly used earlier builds of the programs."], "on r²SCAN+rVV10": ["Aligned by the mean electrostatic potential, HSE06's valence-band top lies 0.23 eV below r²SCAN+rVV10's, and its conduction-band bottom 0.13 eV above r²SCAN+rVV10's, whose gap is 0.73 eV with the supercell's settings. Unless it is said below, a deep level stays put while those edges move, so its depth changes by that edge's shift.", "With r²SCAN+rVV10, VASP also relaxed the states that are stable or nearly so in a larger supercell, of 96 atoms whose images lie 15.0 Å apart, and corrected them likewise. That changed their energies by +0.07 eV at +2, +0.09 eV at +1, +0.14 eV at 0 and +0.01 eV at −1. In that cell they and the perfect crystal were last relaxed with four k-points in place of one, which by itself changed their energies by up to 0.09 eV. The results include those changes, while the structures and the relaxation that follows a capture are the first cell's. Any other charge takes the change of the nearest one that was repeated. Counting from the valence-band top, the first cell alone gave (+2/+1) at 0.75 eV; (+1/0) at 0.79 eV.", "No negative state was found to be stable in the gap (though the crossing (0/−1) lies only 0.02 eV inside the conduction band).", "At a charge of +2, it has 2 Al at 2.61 Å and 1 Ga at 3.18 Å, where Sb had 2 Ga at 2.65 Å and 2 Al at 2.66 Å (of which 1 Ga is now 3.22 Å away). At a charge of +1, with one unpaired electron and 48% of the atoms' spin on one Ga, it has 2 Al at 2.58 Å and 1 Ga at 3.07 Å, where Sb had 2 Ga at 2.65 Å and 2 Al at 2.66 Å (of which 1 Ga is now 3.21 Å away), and lies 0.5 Å off the site. At a charge of 0, it has 2 Al at 2.50 Å, where Sb had 2 Ga at 2.65 Å and 2 Al at 2.66 Å (of which 2 Ga are now 3.18 to 3.27 Å away), and lies 1.1 Å off the site, and 2 Ga atoms have moved 0.8 Å off their sites.", "At a charge of −2 it or the atoms near it can rearrange, but the best such structure that was found misses being stable by 0.46 eV where it comes nearest: it has 1 Al at 2.35 Å, where Sb had 2 Ga at 2.65 Å and 2 Al at 2.66 Å (of which 2 Ga are now 3.28 to 3.34 Å away and 1 Al is now 3.97 Å away), and lies 1.3 Å off the site, and one Al atom has moved 2.0 Å away from the defect's site.", "These energies put the crystal 4 meV per atom above its competing phases of other formulas, which is within the functional's error, so it is taken as level with them, which narrows the chemical potentials' range or fixes them.", "At a charge of +1 the defect can capture a hole from the valence-band top, which frees 0.78 eV. The atoms then move, by 4.8 amu^½ Å in mass-weighted distance, and give 0.33 eV to phonons, so the emission peaks at 0.45 eV. Of that relaxation, 0.03 eV is the correction for the cell's size, mostly for the ions' polarisation beyond it. The motion and its forces are only those within the cell. By the forces that set off that motion, the phonons' mean energy is 17 meV, and so the Huang–Rhys factor is 19. That makes the band 0.17 eV wide at half its height in the cold, and 0.31 eV at 300 K. The two states' parabolas cross 0.16 eV up, which is the classical barrier to capture without light. Any error in HSE06's gap passes into these energies. Stiff modes rule the phonons' mean energy, so the Huang–Rhys factor is a lower bound. In our tests of an earlier version of this method in GaN, emission peaks were 0.15 to 0.9 eV too low, or 4 to 26% of its gap.", "With the Fermi level at the valence-band top, the formation energy is 6.94 eV at a charge of −3. By these runs that charge is never stable, and in a larger cell the defect may not keep it.", "Br₂ is taken as no richer than at 1000 K and 1 bar, and all else is at 0 K.", "The charge +1 is stable by only 0.03 eV, which is within this method's error, so it may not be stable at all.", "The chemical potentials rest on energies at 0 K in r²SCAN+rVV10, by our DFT code, of the elements, the host and any competing phases, each relaxed within its symmetry and searched for lower magnetic states in small cells. Those phases were picked from lists of known and predicted crystals by earlier calculations and learned potentials' estimates, so one may have been missed. Unmeasured cells that seem to be only the host with a little of the guest weren't counted."], "on HSE06": ["Our DFT code then relaxed the perfect cell and six of the defect's structures in HSE06, on the same lattice but without dispersion forces. The perfect cell's atoms moved by up to 0.01 Å, which gained 0.00 eV, and the defect's structures were given the same moves beforehand. The valence-band top and the gap of 1.09 eV are HSE06's by our DFT code for the crystal's own cell, whose atoms were relaxed likewise, but on a k-mesh and with its symmetry kept. That hardly changed the gap.", "At each structure's end our DFT code searched for a lower electronic state, with the net spin free. The atoms were held in that search, so it can miss a state that is lower only once they have moved. For the states that count it found none more than 0.03 eV lower.", "With r²SCAN+rVV10, VASP also relaxed the states that are stable or nearly so in a larger supercell, of 96 atoms whose images lie 15.0 Å apart, and corrected them likewise. That changed their energies by +0.07 eV at +2, +0.09 eV at +1, +0.14 eV at 0 and +0.01 eV at −1. In that cell they and the perfect crystal were last relaxed with four k-points in place of one, which by itself changed their energies by up to 0.09 eV. HSE06 wasn't run in that cell, and its energies at those charges are given the same changes. Any other charge takes the change of the nearest one that was repeated.", "As the Fermi level rises through the gap, the defect's charge goes from +2 to +1, then 0. (+2/+1) lies 0.83 eV above the valence-band top and 0.26 eV below the conduction-band bottom. (+1/0) lies 0.83 eV above the valence-band top and 0.26 eV below the conduction-band bottom. No negative state was found to be stable in the gap (though the crossing (0/−1) lies only 0.04 eV inside the conduction band).", "Counting from the valence-band top, the study from r²SCAN+rVV10's energies, in the same gap, has (+2/+1) at 0.78 eV; (+1/0) at 0.84 eV.", "At a charge of +2, it has 2 Al at 2.62 Å, where Sb had 2 Ga at 2.65 Å and 2 Al at 2.66 Å (of which 2 Ga are now 3.21 to 3.25 Å away). At a charge of +1, with one unpaired electron and 36% of the atoms' spin on one Ga, it has 2 Al at 2.58 Å and 1 Ga at 3.09 Å, where Sb had 2 Ga at 2.65 Å and 2 Al at 2.66 Å (of which 1 Ga is now 3.22 Å away), and lies 0.5 Å off the site. At a charge of 0, it has 2 Al at 2.50 Å, where Sb had 2 Ga at 2.65 Å and 2 Al at 2.66 Å (of which 2 Ga are now 3.21 to 3.28 Å away), and lies 1.1 Å off the site, and 2 Ga atoms have moved 0.8 Å off their sites.", "At a charge of −2 it can rearrange, but the best such structure that was found misses being stable by 0.47 eV where it comes nearest: it has 1 Al at 2.34 Å, where Sb had 2 Ga at 2.65 Å and 2 Al at 2.66 Å (of which 2 Ga are now 3.29 to 3.35 Å away and 1 Al is now 3.96 Å away), and lies 1.3 Å off the site, and one Al atom has moved 2.0 Å away from the defect's site.", "The defect's own relaxation in HSE06 gained 0.01 eV at +2, 0.01 eV at +1, 0.01 eV at 0, 0.01 eV at −1, 0.01 eV at −2 and 0.02 eV at −3.", "At a charge of +1 the defect can capture a hole from the valence-band top, which frees 0.83 eV. The atoms then move, by 5.1 amu^½ Å in mass-weighted distance, and give 0.39 eV to phonons, so the emission peaks at 0.44 eV. Of that relaxation, 0.04 eV is the correction for the cell's size, mostly for the ions' polarisation beyond it. The motion and its forces are only those within the cell. By the forces that set off that motion, the phonons' mean energy is 17 meV, and so the Huang–Rhys factor is 23. That makes the band 0.19 eV wide at half its height in the cold, and 0.34 eV at 300 K. The two states' parabolas cross 0.13 eV up, which is the classical barrier to capture without light. Any error in HSE06's gap passes into these energies. Stiff modes rule the phonons' mean energy, so the Huang–Rhys factor is a lower bound. This hybrid's light, as it's calculated here, wasn't checked against measurement.", "The charge +1 is stable by only 0.01 eV, which is within this method's error, so it may not be stable at all."], "on DD-RSH-CAM": ["Our DFT code then relaxed the perfect cell and six of the defect's structures in DD-RSH-CAM, on the same lattice but without dispersion forces. The perfect cell's atoms moved by up to 0.02 Å, which gained 0.02 eV, and the defect's structures were given the same moves beforehand. The valence-band top and the gap of 1.16 eV are DD-RSH-CAM's by our DFT code for the crystal's own cell, whose atoms were relaxed likewise, but on a k-mesh and with its symmetry kept. That narrowed the gap by 0.01 eV. DD-RSH-CAM's share of exact exchange falls from 100% at short range to 8% at long range, which is the inverse of the crystal's electronic permittivity, and is half way between at 0.4 Å.", "At each structure's end our DFT code searched for a lower electronic state, with the net spin free. The atoms were held in that search, so it can miss a state that is lower only once they have moved. For the states that count it found none more than 0.03 eV lower.", "With r²SCAN+rVV10, VASP also relaxed the states that are stable or nearly so in a larger supercell, of 96 atoms whose images lie 15.0 Å apart, and corrected them likewise. That changed their energies by +0.07 eV at +2, +0.09 eV at +1, +0.14 eV at 0 and +0.01 eV at −1. In that cell they and the perfect crystal were last relaxed with four k-points in place of one, which by itself changed their energies by up to 0.09 eV. DD-RSH-CAM wasn't run in that cell, and its energies at those charges are given the same changes. Any other charge takes the change of the nearest one that was repeated.", "As the Fermi level rises through the gap, the defect's charge goes from +2 to 0. (+2/0) lies 0.76 eV above the valence-band top and 0.40 eV below the conduction-band bottom. It takes more than one electron at once, but there the charge +1 lies 0.06 eV higher, so near that a negative U isn't shown. No negative state was found to be stable in the gap (though the crossing (0/−1) lies only 0.01 eV inside the conduction band).", "Counting from the valence-band top, the study from r²SCAN+rVV10's energies, in HSE06's gap of 1.1 eV, has (+2/+1) at 0.78 eV; (+1/0) at 0.84 eV. That puts (+2/+1) 0.32 eV and (+1/0) 0.25 eV below HSE06's conduction-band bottom.", "At a charge of +2, it has 2 Al at 2.61 Å, where Sb had 2 Al at 2.65 Å and 2 Ga at 2.66 Å (of which 2 Ga are now 3.19 to 3.23 Å away). At a charge of 0, it has 2 Al at 2.49 Å, where Sb had 2 Al at 2.65 Å and 2 Ga at 2.66 Å (of which 2 Ga are now 3.20 to 3.28 Å away), and lies 1.1 Å off the site, and 2 Ga atoms have moved 0.8 Å off their sites.", "At a charge of −2 it can rearrange, but the best such structure that was found misses being stable by 0.24 eV where it comes nearest: it has 1 Al at 2.34 Å, where Sb had 2 Al at 2.65 Å and 2 Ga at 2.66 Å (of which 2 Ga are now 3.28 to 3.34 Å away and 1 Al is now 3.95 Å away), and lies 1.3 Å off the site, and one Al atom has moved 2.0 Å away from the defect's site.", "The defect's own relaxation in DD-RSH-CAM gained 0.00 eV at +2, 0.01 eV at +1, 0.01 eV at 0, 0.01 eV at −1, 0.01 eV at −2 and 0.01 eV at −3.", "The following capture's numbers are only for information, and aren't settled, since one of its two states isn't counted as stable. At a charge of 0 the defect can capture a hole from the valence-band top, which frees 0.70 eV. Its luminescence isn't settled, since with the atoms held the charge of +1 didn't stay on the defect, so these numbers are only for information. The atoms then move, by 16.3 amu^½ Å in mass-weighted distance, and give 0.84 eV to phonons, which is more than that, so it gives off no light. The two states' parabolas cross 0.01 eV up, which is the classical barrier to capture without light. Any error in DD-RSH-CAM's gap passes into these energies. This capture is at the level (+1/0), 0.70 eV above the valence-band top and 0.46 eV below the conduction-band bottom. That isn't among the levels above, since the state at a charge of +1 misses being stable by 0.06 eV where it comes nearest. In that state, with one unpaired electron and 35% of the atoms' spin on one Ga, it has 2 Al at 2.57 Å and 1 Ga at 3.08 Å, where Sb had 2 Al at 2.65 Å and 2 Ga at 2.66 Å (of which 1 Ga is now 3.20 Å away), and lies 0.5 Å off the site."]}, "run_times": ["HSE06 single point, with a search for lower states, in our DFT code, 2 runs (48 atoms): 45 to 128 s each on 8 vCPUs (AMD EPYC).", "HSE06 relaxation, with a search for lower states, in our DFT code, 7 runs (48 atoms): 73 to 657 s each on 8 vCPUs (AMD EPYC, Intel Xeon).", "HSE06 band edges of the host in our DFT code (4 atoms): 7 s on 16 vCPUs (AMD EPYC).", "HSE06 relaxation of the host's own cell in our DFT code (4 atoms): 20 s on 8 vCPUs (Intel Xeon).", "HSE06 band edges of the host in our DFT code (4 atoms): 28 s on 8 vCPUs (Intel Xeon).", "DD-RSH-CAM single point, with a search for lower states, in our DFT code, 2 runs (48 atoms): 149 to 509 s each on 8 vCPUs (AMD EPYC).", "DD-RSH-CAM relaxation, with a search for lower states, in our DFT code, 7 runs (48 atoms): 109 to 1,261 s each on 8 vCPUs (AMD EPYC, Intel Xeon).", "DD-RSH-CAM band edges of the host in our DFT code (4 atoms): 7 s on 16 vCPUs (AMD EPYC).", "DD-RSH-CAM relaxation of the host's own cell in our DFT code (4 atoms): 11 s on 8 vCPUs (AMD EPYC).", "DD-RSH-CAM band edges of the host in our DFT code (4 atoms): 43 s on 8 vCPUs (Intel Xeon).", "HSE06 single point of a reference in our DFT code, 2 runs (2 to 4 atoms): 9 to 18 s each on 8 vCPUs (AMD EPYC).", "r²SCAN+rVV10 single point, with a search for lower states, in our DFT code, 4 runs (48 atoms): 35 to 98 s each on 8 vCPUs (AMD EPYC, Intel Xeon).", "r²SCAN+rVV10 single point of a reference in our DFT code, 2 runs (2 to 4 atoms): 4 to 5 s each on 8 vCPUs (AMD EPYC, Intel Xeon).", "G₀W₀ of the host in our DFT code (4 atoms): 18 s on 16 vCPUs (Intel Xeon).", "G₀W₀ of a doped supercell in our DFT code (48 atoms): 56 s on 16 vCPUs (AMD EPYC)."]}